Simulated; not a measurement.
{"formula": "FeRhCu2", "space_group": "I-4m2", "property": "magnetocrystalline anisotropy and orbital moments", "method": {"name": "r²SCAN with spin–orbit coupling, in the projected form, by second variation, summed by tetrahedra", "program": "dft", "known_error": "On 20 ferromagnetic metals in our tests, given their measured structures and orders, it had the measured easy direction for 16 and the anisotropy constant within a factor of two for 10, but another order can reverse its sign. r²SCAN has no unique form for spins that can tilt. On 60 random magnets with small cells, in the DFT code but with smearing, older PAW data and coarser k-meshes, the spin–orbit part in its multicollinear form, which we trust less, differed from the projected form's by a median of 21%, and had the other sign for 6. In the projected form, second variation came within 10% of self-consistent runs for 56 of the 58 of those that had both."}, "notes": ["The anisotropy is for 0 K, and includes the dipolar energy. We haven't tested the orbital moments against measurements.", "An element's sites are numbered as they come in the structure.", "The remaining notes are on the crystal's structure and ground state.", "r²SCAN puts the magnetic metals Cr, Fe and Co too low in energy beside many of their compounds, so one that has been made can seem unstable, most of all where that element is among its competing phases.", "r²SCAN can give a metal moments that are too large, or that the real one lacks, and can choose the wrong order."], "caution": "Some of these results are doubtful; see the notes after them.", "values": {"anisotropy_constant_MJ_per_m3": 0.049, "anisotropy_energy_meV_per_magnetic_atom": 0.015, "easy_axis": "c", "direction_is_clear_of_the_k_point_error": false, "spin_magnetisation_T": 0.92, "orbital_moments_μB": {"spins along c": {"Fe": 0.061, "Rh": 0.039, "Cu1": 0.005, "Cu2": 0.008}, "spins along a": {"Fe": 0.062, "Rh": 0.043, "Cu1": 0.003, "Cu2": 0.006}}}, "structure": {"cell": {"a": 3.737, "c": 7.09}, "sites": [["Fe", "2a", 0, 0, 0], ["Rh", "2c", 0, 0.5, 0.25], ["Cu", "2b", 0, 0, 0.5], ["Cu", "2d", 0, 0.5, 0.75]], "relaxed_in": "r²SCAN", "starting_structure": "a calculated one from the Alexandria database"}, "ground_state": {"method": "r²SCAN", "program": "dft", "energy_above_hull_meV_per_atom": 89, "magnetic_order": "ferromagnetic"}, "notes_on_the_results": {"notes": ["Spin–orbit coupling is added to the collinear state by second variation. In r²SCAN the spin moments within atomic spheres are Fe 3.27, Rh 0.61, Cu1 0.06, Cu2 0.11 μB. The magnetic atoms are taken to be those of Fe.", "The easy axis comes out as c. Spins at right angles to it, along a, cost 0.0152 meV per magnetic atom more, so K = 0.049 MJ/m³, to within about 0.029 from the k-points and how they are summed. K is too near its error, so which direction is easier isn't settled.", "In meV per magnetic atom, the energy along a less that along c is made of +0.0135 from spin–orbit coupling in second variation with smearing, −0.0019 from removing the smearing and +0.0036 from the dipolar fields between the atoms (without a sample's shape). Half the change in each element's spin–orbit energy is Fe −0.1787, Rh +0.2391, Cu −0.0470. That splits what two elements cause together equally between them, and would add up to the first part if second order were exact.", "Orbital moments are means over a site's atoms, projected on orthogonalised (Löwdin) atomic orbitals, in second variation, and positive where parallel to the atom's spin.", "The anisotropy field 2|K|/M would be 0.134 T and the hardness 0.27, but no field, magnetic hardness or energy product is given as a value, since K's sign isn't settled.", "The elements' parts nearly cancel, so second variation may be far off a self-consistent result.", "The dipolar part is summed over the spin density of the run without spin–orbit coupling. It leaves out each atom's field on itself, taking an atom to be all the points that lie nearest to it. With touching spheres as the atoms, it would be +0.0033 meV per magnetic atom, in place of +0.0036.", "In its projected form, r²SCAN sees the spin density only along the direction that is being tested, so a tilt of the spins away from that direction has no exchange field.", "The finest k-mesh has 23,328 points. The directions' energies are summed on it by tetrahedra, which have no smearing but converge more slowly with the k-mesh. The density, the spin and orbital moments and the elements' shares have a Gaussian smearing of 0.1 eV. The PAW data and the cutoff, of 561 eV, are the defaults of the DFT code."]}, "run_times": {"this_property": ["r²SCAN single point (4 atoms, 864 k-points, spin-polarised): 21 s on 4 vCPUs (Intel Xeon).", "NumPy and SciPy, dipolar sum over the spin density: 1 s on 4 vCPUs (Intel Xeon).", "r²SCAN single point with force-theorem magnetic anisotropy, continued from the converged state, 2 runs (4 atoms, 864 k-points, spin-polarised): 2.9 min (6,912-point k-mesh for the non-self-consistent bands) and 6.0 min (23,328-point k-mesh for the non-self-consistent bands) on 4 vCPUs (Intel Xeon).", "Together these used 37 vCPU-minutes."]}}